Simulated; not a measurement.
{"subject": "2H-WS₂ with Ta on 12.5% of the W sites (2.3×10²¹ cm⁻³)", "series": ["Dopants on 12.5% of the W sites of 2H-WS₂ (2.3×10²¹ cm⁻³)", "Ta on W in 2H-WS₂"], "host": {"name": "2H-WS₂", "space_group": "P6_3/mmc", "conventional_vectors_ang": {"a": [3.17, 0.0, 0.0], "b": [-1.585, 2.746, 0.0], "c": [0.0, 0.0, 12.494]}, "about": "Its lattice was relaxed beforehand in our DFT code, with r²SCAN+rVV10. It's the bulk layered crystal, and not a monolayer. Where the cell has several layers, only one holds a dopant.", "conduction_edge_at": "0.53 of the way from Γ to K", "valence_edge_at": "Γ"}, "cell": {"about": "One neutral dopant in a periodic cell with the undoped lattice, so the dopants form an ordered array, all of them substitutional, with no pairs, clusters or compensating defects. It doesn't show whether so much can be dissolved, or how much of it would be active in a real sample. In particular, one neutral dopant can't form a negative DX centre by taking another's electron.", "formula": "W7S16Ta", "nearest_dopants_apart_ang": 6.3, "vectors_ang": [[3.17, 5.491, 0.0], [-3.17, 5.491, 0.0], [0.0, 0.0, 12.494]]}, "structure": {"method": "r²SCAN+rVV10 in VASP 6.6.1 (our patched build), on a k-mesh of 4×4×4, shifted off Γ, with our own optimiser. PBEsol first relaxed 6 starts with no symmetry in a cell of 72 atoms: the dopant on its site, with its neighbours moved out or in, with a bond broken in either of two ways, and shaken. r²SCAN+rVV10 then relaxed the lowest few there, each with the symmetry that it nearly had, and the best once more with no symmetry and a bond stretched. The lowest, and up to three others that might be lower at this concentration, were then relaxed in this cell. A form with less symmetry is taken only if it's lower by about 0.03 eV. In r²SCAN+rVV10, a dopant whose valence differs from the replaced atom's began with a moment, and unless one is given lost it, or was lower without it. A hybrid's own relaxation, which wasn't run, might trap a carrier that this leaves free.", "site": "W site, beside 6 S", "point_group": "-6m2", "keeps_the_site's_symmetry": true, "dopant's_move_ang": 0.0, "bonds_ang": ["S 2.430", "S 2.430", "S 2.430", "S 2.430", "S 2.430", "S 2.430"], "the_replaced_atom's_bonds_ang": ["S 2.409", "S 2.409", "S 2.409", "S 2.409", "S 2.409", "S 2.409"], "atoms_near_the_dopant_ang": ["Ta 0.000 0.000 0.000", "S 0.000 1.853 -1.573", "S 1.605 -0.926 -1.573", "S -1.605 -0.926 -1.573", "S 0.000 1.853 1.573", "S 1.605 -0.926 1.573", "S -1.605 -0.926 1.573", "W 1.589 -2.743 0.000", "W -1.589 -2.743 0.000", "W 3.170 -0.005 0.000"]}, "lattice_strain": {"method": "r²SCAN+rVV10 in VASP 6.6.1 (our patched build): the doped cell's stress, less the undoped cell's and corrected for the plane waves' cutoff and the forces left on its atoms, over the host's stiffness. This is the strain that would free the cell, to first order, averaged over the dopant's orientations. It includes the free carriers' own effect. The bands below are at the undoped lattice, and the gap's further change is the undoped host's under this strain, in r²SCAN+rVV10.", "known_error": "Against measured lattices, for 17 dopants in Si, Ge, diamond, GaAs, GaSb and two oxides, the median error in the strain over the dopants' density was 0.25 Å³, or 9%, with every sign right, which passed our check. In those oxides, Nb's in SrTiO₃ was 1% too large, and Sn's in In₂O₃ 37% too small. It has no layered host.", "mean_linear_strain_percent": 0.078, "by_axis_percent": {"across c": 0.78, "along c": -1.326}, "linear_strain_over_the_dopants'_density_ang3": 0.34, "gap's_further_change_eV": -0.079}, "bands": {"method": "Each method is a self-consistent run in VASP 6.6.1 (our patched build) on the structure above, with a Gaussian smearing of 0.08 eV and no spin–orbit coupling. Our own script unfolds its orbitals by projecting them on the host's Bloch states. A doped cell's band edge is where most of the weight of the host's edge state has gone, so the dopant's own states may lie in the gap beyond it. Where the dopant splits degenerate states, an edge or valley is the mean of those that fold onto one k-point of the cell. Changes are from the same cell with no dopant, and an edge's own shift is against the mean potential at the cores of the host's atoms beyond the dopant's neighbours. A share on an atom is that of the weight within all the atoms' spheres. Carriers count as free where over half of their orbital (or 35%, if that gives a whole number of them) lies on the host's few states nearest the edge, or nearly all on its nearest dozen, and the edge itself holds some. Two filled orbitals that share one such state evenly count as one. The plane waves reach 330 eV, with the PAW files S_GW, Ta_pv and W_sv. The undoped host's Fermi surface for that many carriers comes from fine k-meshes of its primitive cell, in the same method, at 0 K, and gives the rigid bands' values. The unfolded band's shift and slope at 4 pairs of k-points then give the values with the dopant, and those with the same carriers in a uniform background in its place. Those points lie away from the array's Bragg planes, on HSE06's surface for the nearest of 0.5, 1, 2 or 3 carriers in the cell. An ordered array also slows an orbital just by mixing in the host's states that it folds nearby, as a random alloy wouldn't. So the slope is divided by that which the same mixture of up to 14 of the nearest would have in the rigid bands. The Fermi level and the edges keep the array's repulsion between those states, except among nearly level ones, whose mean is taken. The optical mass is ne²/ε₀ωp², with ωp unscreened, so a measured plasma edge lies lower by about √ε∞. It has no enhancement by phonons. None of these functionals has the carriers' dynamical screening, which narrows a real doped crystal's gap, and only the hybrid has part of their exchange. Levels are from the doped cell's valence edge, and their ranges are over the k-points that were run. The dopant's own are the states with over a quarter of their weight on it, within the energies that were looked at.", "known_error": "The masses missed our check against measured plasma energies: for 10 pairs of host and dopant, HSE06's median error was 32%, and the meta-GGAs' 19 to 34%. In HSE06, Mo in In₂O₃ got no mass, and counts as a miss. P in Ge was within 1%, Sn in In₂O₃ about 10% too light, C in GaAs 45% too heavy, and Nb in SrTiO₃ 65% too light. Two labs' masses for Al in ZnO themselves differ by a factor of 1.8. The rise of the absorption edge, or of the Fermi level over the valence edge, missed our check: for 10 donors in oxides and GaN, HSE06's was always above the measured one, by a median of 0.24 eV, or 82%, and the meta-GGAs' by 0.23 to 0.29 eV. It had the right order in 39 of the 41 pairs of one lab's samples that differ by over 0.05 eV. The gap's narrowing by carriers missed our check: for Si in β-Ga₂O₃ and Zn in GaAs, HSE06 gave only about 12% of that inferred from measurements, and the meta-GGAs about 5%. In our tests on F in ZnO and Al in Si, a cutoff of 620 eV with finer grids moved the meta-GGAs' change of gap, Fermi level and mass by at most 1%. For Al in 54 atoms of Si, a finer k-mesh moved HSE06's by 3%, 1% and under 1%. The array's shape matters. For 147 dopants in two shapes of cell, scaled to one concentration, r²SCAN's change of gap differed by a median of 0.012 eV (28% of it), and for one in ten by over 0.04 eV, or more than its own size. Between two shapes of cell, for 120 donors and acceptors in r²SCAN, the dopant's effect on the Fermi level differed by a median of 0.006 eV (2% of its depth), and for one in ten by over 0.04 eV (9%). Its effect on the mass differed by under 4% of the mass for nine in ten. ", "HSE06, a screened hybrid": {"k_mesh": "3×3×3, through Γ", "spin": "It was run without spin.", "outcome": "Each dopant gives 1 free hole to the host's valence band, or 2.3×10²¹ cm⁻³.", "undoped_gap_eV": 1.576, "gap_change_eV": -0.215, "conduction_edge": {"shift_eV": 0.117, "weight_kept_percent": 94, "on_the_dopant_percent": 1.8, "split_between": [{"shift_eV": 0.089, "weight_percent": 69}, {"shift_eV": 0.18, "weight_percent": 23}]}, "valence_edge": {"shift_eV": 0.332, "weight_kept_percent": 93, "on_the_dopant_percent": 10.0}, "next_valleys": [{"band": "conduction", "at": "0.25 of the way from K to H", "from_the_edge_when_undoped_eV": 0.125, "change_eV": null}], "free_holes": {"undoped_in_a_uniform_background": {"gap_change_eV": -0.065, "fermi_level_below_the_valence_edge_eV": 0.773, "optical_mass_in_electron_masses": 0.756, "unscreened_plasma_energy_eV": 2.05}, "undoped_with_rigid_bands": {"fermi_level_below_the_valence_edge_eV": 0.745, "optical_mass_in_electron_masses": 0.776, "optical_mass_by_axis": {"across c": 0.676, "along c": 1.1}, "unscreened_plasma_energy_eV": 2.02, "states_at_the_fermi_level_per_eV_cm3": 9.6e+21}}, "dopant's_own_levels": [{"shell": "d", "lies": "in the conduction band", "mean_eV": 3.22, "range_eV": [3.1, 3.37], "filled_percent": 0, "on_the_dopant_percent": 35}], "energies_looked_at_eV": [-1.9, 3.3], "notes": ["We couldn't follow the unfolded band at the sampled k-points, where the dopant mixes strongly with it or another band crosses it, so it's given no Fermi level or mass."]}, "r²SCAN, a meta-GGA": {"k_mesh": "6×6×6, shifted off Γ", "spin": "It was run without spin.", "outcome": "Each dopant gives 1 free hole to the host's valence band, or 2.3×10²¹ cm⁻³.", "undoped_gap_eV": 1.149, "gap_change_eV": -0.129, "conduction_edge": {"shift_eV": 0.108, "weight_kept_percent": 92, "on_the_dopant_percent": 1.9, "split_between": [{"shift_eV": 0.087, "weight_percent": 68}, {"shift_eV": 0.163, "weight_percent": 23}]}, "valence_edge": {"shift_eV": 0.237, "weight_kept_percent": 93, "on_the_dopant_percent": 10.0}, "next_valleys": [{"band": "conduction", "at": "0.25 of the way from K to H", "from_the_edge_when_undoped_eV": 0.168, "change_eV": null}], "free_holes": {"undoped_in_a_uniform_background": {"gap_change_eV": 0.021, "fermi_level_below_the_valence_edge_eV": 0.725, "optical_mass_in_electron_masses": 0.859, "unscreened_plasma_energy_eV": 1.92}, "undoped_with_rigid_bands": {"fermi_level_below_the_valence_edge_eV": 0.729, "optical_mass_in_electron_masses": 0.849, "optical_mass_by_axis": {"across c": 0.76, "along c": 1.11}, "unscreened_plasma_energy_eV": 1.93, "states_at_the_fermi_level_per_eV_cm3": 9.6e+21}, "rigid_bands'_change_with_spin_orbit_coupling": {"fermi_level's_depth_eV": -0.058, "optical_mass_percent": 0}}, "notes": ["We couldn't follow the unfolded band at the sampled k-points, where the dopant mixes strongly with it or another band crosses it, so it's given no Fermi level or mass."]}, "TASK, a meta-GGA made for band gaps": {"k_mesh": "6×6×6, shifted off Γ", "spin": "It was run without spin.", "outcome": "Each dopant gives 1 free hole to the host's valence band, or 2.3×10²¹ cm⁻³.", "undoped_gap_eV": 1.374, "gap_change_eV": -0.166, "conduction_edge": {"shift_eV": 0.098, "weight_kept_percent": 90, "on_the_dopant_percent": 1.5, "split_between": [{"shift_eV": 0.078, "weight_percent": 65}, {"shift_eV": 0.146, "weight_percent": 24}]}, "valence_edge": {"shift_eV": 0.264, "weight_kept_percent": 92, "on_the_dopant_percent": 10.0}, "next_valleys": [{"band": "conduction", "at": "0.25 of the way from K to H", "from_the_edge_when_undoped_eV": 0.022, "change_eV": null}], "free_holes": {"undoped_in_a_uniform_background": {"gap_change_eV": 0.011, "fermi_level_below_the_valence_edge_eV": 0.757, "optical_mass_in_electron_masses": 0.835, "unscreened_plasma_energy_eV": 1.95}, "undoped_with_rigid_bands": {"fermi_level_below_the_valence_edge_eV": 0.754, "optical_mass_in_electron_masses": 0.826, "optical_mass_by_axis": {"across c": 0.724, "along c": 1.15}, "unscreened_plasma_energy_eV": 1.96, "states_at_the_fermi_level_per_eV_cm3": 9.5e+21}}, "notes": ["We couldn't follow the unfolded band at the sampled k-points, where the dopant mixes strongly with it or another band crosses it, so it's given no Fermi level or mass."]}, "LAK, a meta-GGA made for gaps and bonding": {"k_mesh": "6×6×6, shifted off Γ", "spin": "It was run without spin.", "outcome": "Each dopant gives 1 free hole to the host's valence band, or 2.3×10²¹ cm⁻³.", "undoped_gap_eV": 1.193, "gap_change_eV": -0.146, "conduction_edge": {"shift_eV": 0.11, "weight_kept_percent": 92, "on_the_dopant_percent": 1.9, "split_between": [{"shift_eV": 0.087, "weight_percent": 66}, {"shift_eV": 0.161, "weight_percent": 26}]}, "valence_edge": {"shift_eV": 0.256, "weight_kept_percent": 93, "on_the_dopant_percent": 10.0}, "next_valleys": [{"band": "conduction", "at": "0.25 of the way from K to H", "from_the_edge_when_undoped_eV": 0.162, "change_eV": null}], "free_holes": {"undoped_in_a_uniform_background": {"gap_change_eV": 0.006, "fermi_level_below_the_valence_edge_eV": 0.765, "optical_mass_in_electron_masses": 0.854, "unscreened_plasma_energy_eV": 1.93}, "undoped_with_rigid_bands": {"fermi_level_below_the_valence_edge_eV": 0.759, "optical_mass_in_electron_masses": 0.844, "optical_mass_by_axis": {"across c": 0.763, "along c": 1.07}, "unscreened_plasma_energy_eV": 1.94, "states_at_the_fermi_level_per_eV_cm3": 9.1e+21}}, "notes": ["We couldn't follow the unfolded band at the sampled k-points, where the dopant mixes strongly with it or another band crosses it, so it's given no Fermi level or mass."]}, "agreement": "The methods agree on the number of free carriers. At the undoped lattice the gap narrows in HSE06, r²SCAN, TASK and LAK."}, "repeat_in_a_second_code": {"method": "This case was drawn to be run in PBEsol in both VASP and Quantum ESPRESSO 7.5 (PseudoDojo's norm-conserving potentials, at 90 Ry), on the same structure and k-points. That tests the programs and potentials, and not the functional or our unfolding, since both take VASP's weights. Nor are these strains predictions, as the atoms aren't at rest in PBEsol.", "gap_change_eV": {"VASP": -0.101, "Quantum ESPRESSO": -0.101, "difference_percent": 0}, "linear_strain_over_the_dopants'_density_ang3": {"VASP": 0.33, "Quantum ESPRESSO": 0.29, "difference_percent": -12}}, "run_times": ["PBEsol bands of the doped cell in Quantum ESPRESSO (24 atoms): 250 s on 32 vCPUs (AMD EPYC).", "PBEsol bands of the undoped cell in Quantum ESPRESSO (24 atoms): 296 s on 32 vCPUs (AMD EPYC)."]}